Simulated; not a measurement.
{"subject": "A step of wet etching: the Si–H bond of Si(OSiH₃)₃–H, attacked in water by Br₂, as an oxidant, with 3 further water molecules", "context": "The cluster is a free molecule that stands for one site of silicon's native oxide, with no lattice to hold it. The etchant is met in bromine water, and HBr with an oxidant. Clusters and etchants are crossed systematically, so this needn't be a workable etch, and one step's rate isn't a film's etch rate.", "cluster_smiles": "[SiH3]O[Si:1](O[SiH3])(O[SiH3])[H:2]", "etchant_smiles": "[Br:3][Br:4]", "numbered_atoms": "1 is the centre, 2 leaves it, and 3 or an atom like it attacks, and parts from 4. Protons on N, O, S and halogens are free to move, so the names are of the starting forms.", "total_charge": 0, "method": {"search": "A learned potential (OrbMol-v2), with a correction for the solvent that we fitted to DFT, searched at random for the complexes, intermediates and saddles, with protons passing directly or by way of the other molecules. It kept only paths on which the named etchant breaks the named bond, though a water may bind the centre too, and which leave the cluster's other bonds whole. So an attack by another of the molecules, on another bond or on a capping group may be faster. Most of that search ran on a quicker network that we taught to copy the potential, which then refined the lowest. All structures are closed shells, so no path by way of radicals, or of the solid's own electrons and holes, was searched.", "structures_and_vibrations": "B3LYP-D4 in PySCF, in a C-PCM continuum of water with SMD's radii (but at least 2 Å for metals), then converged the lowest candidates, followed each saddle downhill to both its ends by relaxations in short steps, and gave the vibrations, by differences of its forces. Its basis is def2-SVP on H to F, and def2-TZVP on heavier atoms without the main groups' f functions, with diffuse functions on N, chalcogens and halogens. Every structure, vibration and energy here is from DFT or beyond. ", "energies": "Final energies are single points by PySCF, in the def2-TZVPD basis with density fitting, in SMD's continuum of water at 25 °C, with SMD18's radii for Br and I and at least 2 Å for each metal. Elements past Kr have def2's scalar-relativistic core potentials, and there is no other relativity, no spin–orbit coupling and no counterpoise correction. The second continuum is C-PCM, with 1.2 times the van der Waals radii (1.32 Å for H, and at least 2.4 Å for metals) and no surface tensions. The values in a vacuum are on the same structures. There most ions with two or more negative charges don't bind their last electrons, which only the basis holds in. CCSD(T) is a composite estimate of its basis limit in a vacuum, with ωB97M-V's solvation energy added: Hartree–Fock in quadruple zeta, MP2's correlation extrapolated from triple and quadruple zeta (both by PySCF), and Psi4's DLPNO-CCSD(T) less its local MP2 in triple zeta, with its normal cut-offs, but for a tight one on pairs and looser ones on triples. The bases are jun-cc-pV(n+d)Z for H, B to F and Al to Cl, cc-pwCVnZ for the d block, and aug-cc-pwCVnZ less its highest diffuse shell for the heavier p block, with core potentials from Cu on. The d block's outer cores and the heavier p block's d shells are correlated, and other cores are frozen. On 14 small reactions of ours, the local approximation was 0.014 eV (0.6% of their mean size) from canonical CCSD(T) on average, and at most 0.04 eV (3%), and bound every complex a little too weakly.", "charges_and_bond_orders": "Charges, Wiberg's bond orders (both in intrinsic atomic orbitals) and frontier levels are ωB97M-V's in SMD. Atoms are numbered by their lines in that point's own structure, and angles are in degrees.", "free_energies": "A free energy adds to each method's energy the zero-point and thermal terms of a rigid rotor and harmonic oscillator, with Grimme's free-rotor entropy for soft modes, at 1 mol/L. Each state is the lowest arrangement that was found for it, with no symmetry number or entropy of conformers, so values are for one bond. Changes of conformer and of hydrogen bonds, the moves of protons away from an intermediate's centre or within the reactants' and products' complexes, and a metal's uptake of water are all taken to be fast.", "barriers_and_rates": "The barrier is the largest rise in free energy along the path, from the separate reactants, their complex, or any intermediate that is reached before that rise's top. B3LYP-D4, with estimated thermal terms, judges which minima off the path are so reached. But where such a minimum seemed deep enough to raise the barrier, and its way in lay within about 30 kJ/mol of that top, ωB97M-V at 25 °C settles it for all methods. Every method's barrier is along the path that is lowest by ωB97M-V, which needn't be its own lowest. Rates are Eyring's, with no tunnelling or recrossing. The continuum is that of pure water at 25 °C at every temperature, which is a rough stand-in for a hot or concentrated bath, and its own entropy is counted in the energy. Bringing molecules together costs a gas's entropy here, so a barrier from the separate reactants probably grows too fast with temperature, by roughly 15 kJ/mol in 100 K, and these rates give no reliable activation energy."}, "known_errors": "These calculations missed their check against measurements, in every method. On 31 measured rates of molecules in water, ωB97M-V's barriers are 13 kJ/mol (17%) off on average, which is over a hundredfold in rate. It orders 49 of 53 clearly different pairs of molecules' rates rightly, but its differences are about as far off as the measured ones are large. Against 19 etch rates of Si, Ge and their compounds, each taken as one site's barrier, it's 27 kJ/mol (30%) off, and orders only 16 of 21 clear pairs rightly, so it doesn't predict selectivities. Its 22 activation energies are 30 kJ/mol (51%) too low on average. No molecule tested an oxidation, fluoride's attack on Si, or any bond of Si or Ge but Si–O, and nothing tested HfO₂, ZrO₂, a low-k film or any III–V compound but AlN. For Si–Si and Si–H bonds, ωB97M-V's barriers are 4 kJ/mol (5%) off on average against five etch rates of silicon, in baths with no oxidant. The products' complex is the lowest oxidised form that was found, which may lie further steps beyond the last saddle. In our own tests, three new searches in place of the one, with an earlier and less thorough way of following them up, moved 102 barriers by 4 kJ/mol (6%) on average, 13 of them by over 10, and by at most 26. Converging and vibrating the structures again in a triple-zeta basis on every atom moved 21 smaller cases' barriers by 1.2 kJ/mol (1.4%) on average, and by at most 4. The forces leave out the grid's response. Adding it, on a finer grid, moved 34 structures' free energies by 0.3 kJ/mol on average (0.4% of a typical barrier), and by at most 3.", "separate_reactants": {"about": "The zero of every level is the cluster alone at 1 mol/L, and the etchant together with its waters at 1 mol/L, each in the continuum.", "cluster": {"centre": "Si3", "centre's_charge": 1.69, "centre's_neighbours": [{"atoms": "Si3–H11", "group": "H, which leaves", "length_ang": 1.463, "bond_order": 0.85, "charge": -0.19}, {"atoms": "Si3–O2", "group": "O(Si)", "length_ang": 1.627, "bond_order": 0.73, "charge": -1.02, "hydrogen_bonds_accepted": 0, "angle_from_the_leaving_atom": 109}, {"atoms": "Si3–O4", "group": "O(Si)", "length_ang": 1.628, "bond_order": 0.73, "charge": -1.02, "hydrogen_bonds_accepted": 0, "angle_from_the_leaving_atom": 109}, {"atoms": "Si3–O6", "group": "O(Si)", "length_ang": 1.628, "bond_order": 0.73, "charge": -1.02, "hydrogen_bonds_accepted": 0, "angle_from_the_leaving_atom": 109}], "highest_filled_eV": -10.949, "lowest_empty_eV": 0.882}, "etchant_with_its_waters": {"molecules": "Br₂ + 3 H₂O", "highest_filled_eV": -10.141}}, "mechanism": "oxidation in one step", "lowest_path_found": [{"point": "the reactants' complex", "molecules": "Si₄H₁₀O₃ + Br₂ + 3 H₂O", "free_energy_at_25_C_kJ_per_mol": {"ωB97M-V": 33.8, "PBE0-D3(BJ)": 32.3, "r²SCAN-D4": 33.8, "LC-ωPBE-D3(BJ)": 31.4, "ωB97M-V in C-PCM": 37.9}, "energy_without_thermal_terms_by_ωB97M-V_kJ_per_mol": -28.6, "centre": "Si3", "centre's_charge": 1.67, "centre's_neighbours": [{"atoms": "Si3–H8", "group": "H, which leaves", "length_ang": 1.464, "bond_order": 0.85, "charge": -0.2}, {"atoms": "Si3–O2", "group": "O(Si)", "length_ang": 1.627, "bond_order": 0.74, "charge": -1.01, "hydrogen_bonds_accepted": 0, "angle_from_the_leaving_atom": 109}, {"atoms": "Si3–O4", "group": "O(Si)", "length_ang": 1.619, "bond_order": 0.75, "charge": -1.01, "hydrogen_bonds_accepted": 0, "angle_from_the_leaving_atom": 110}, {"atoms": "Si3–O6", "group": "O(Si)", "length_ang": 1.64, "bond_order": 0.7, "charge": -1.01, "hydrogen_bonds_accepted": 1, "angle_from_the_leaving_atom": 111}], "imaginary_modes_counted_as_real_per_cm": ["5i"]}, {"point": "saddle 1", "what": "Between the two ends of its descents, Si3–O13 forms, H8–Br10 forms, Si3–H8 breaks and Br9–Br10 breaks.", "unstable_mode_per_cm": "93i", "that_mode_mostly_changes": ["Si3–O13"], "free_energy_at_25_C_kJ_per_mol": {"ωB97M-V": 63.9, "PBE0-D3(BJ)": 59.6, "r²SCAN-D4": 56.9, "LC-ωPBE-D3(BJ)": 65.1, "ωB97M-V in C-PCM": 67.1}, "energy_without_thermal_terms_by_ωB97M-V_kJ_per_mol": 0.7, "centre": "Si3", "centre's_charge": 1.67, "centre's_neighbours": [{"atoms": "Si3–H8", "group": "H, which leaves", "length_ang": 1.492, "bond_order": 0.74, "charge": -0.22}, {"atoms": "Si3–O2", "group": "O(Si)", "length_ang": 1.629, "bond_order": 0.72, "charge": -1.01, "hydrogen_bonds_accepted": 0, "angle_from_the_leaving_atom": 117}, {"atoms": "Si3–O4", "group": "O(Si)", "length_ang": 1.636, "bond_order": 0.72, "charge": -1.01, "hydrogen_bonds_accepted": 0, "angle_from_the_leaving_atom": 118}, {"atoms": "Si3–O6", "group": "O(Si)", "length_ang": 1.675, "bond_order": 0.64, "charge": -1.03, "hydrogen_bonds_accepted": 0, "angle_from_the_leaving_atom": 98}, {"atoms": "Si3–O13", "group": "OH₂", "length_ang": 2.256, "bond_order": 0.23, "charge": -0.75, "hydrogen_bonds_accepted": 0, "angle_from_the_leaving_atom": 74}], "other_changing_bonds": [{"atoms": "H8–Br10", "length_ang": 2.182, "bond_order": 0.07}]}, {"point": "the products' complex", "molecules": "Si₄H₁₀O₄ + 2 Br⁻ + 2 H₃O⁺", "free_energy_at_25_C_kJ_per_mol": {"ωB97M-V": -225.4, "PBE0-D3(BJ)": -234.7, "r²SCAN-D4": -236.5, "LC-ωPBE-D3(BJ)": -233.4, "ωB97M-V in C-PCM": -223.9}, "energy_without_thermal_terms_by_ωB97M-V_kJ_per_mol": -311.7, "centre": "Si3", "centre's_charge": 1.95, "centre's_neighbours": [{"atoms": "Si3–H8", "group": "H(O), which leaves", "length_ang": 2.27, "bond_order": 0, "charge": 0.38}, {"atoms": "Si3–O2", "group": "O(Si)", "length_ang": 1.603, "bond_order": 0.77, "charge": -1.01, "hydrogen_bonds_accepted": 0}, {"atoms": "Si3–O4", "group": "O(Si)", "length_ang": 1.65, "bond_order": 0.68, "charge": -0.99, "hydrogen_bonds_accepted": 1}, {"atoms": "Si3–O6", "group": "O(Si)", "length_ang": 1.604, "bond_order": 0.77, "charge": -1.01, "hydrogen_bonds_accepted": 0}, {"atoms": "Si3–O13", "group": "OH", "length_ang": 1.644, "bond_order": 0.71, "charge": -0.85, "hydrogen_bonds_accepted": 1}]}], "barrier": {"at_25_C_kJ_per_mol": {"ωB97M-V": 63.9, "PBE0-D3(BJ)": 59.6, "r²SCAN-D4": 56.9, "LC-ωPBE-D3(BJ)": 65.1, "ωB97M-V in C-PCM": 67.1}, "range_over_the_methods_kJ_per_mol": 10.2, "that_range_as_percent_of_ωB97M-V's_barrier": 16, "by_ωB97M-V_it_runs": "from the separate reactants to saddle 1", "its_parts_by_ωB97M-V_kJ_per_mol": {"energy_in_a_vacuum": -21.6, "the_continuum": 22.3, "zero_point_energy": 4.9, "thermal_enthalpy": 0.7, "minus_T_times_entropy": 57.7}, "the_same_rise_by_the_structures'_B3LYP-D4_kJ_per_mol": 67.5}, "rates": [{"celsius": 25, "barrier_by_ωB97M-V_kJ_per_mol": 63.9, "log10_of_the_rate_per_second_with_1_mol_per_L_of_etchant": {"ωB97M-V": 1.6, "PBE0-D3(BJ)": 2.3, "r²SCAN-D4": 2.8, "LC-ωPBE-D3(BJ)": 1.4, "ωB97M-V in C-PCM": 1.0}, "log10_of_the_dilute_rate_constant_from_the_separate_reactants_by_ωB97M-V_L_per_mol_s": 1.6}, {"celsius": 80, "barrier_by_ωB97M-V_kJ_per_mol": 75.0, "log10_of_the_rate_per_second_with_1_mol_per_L_of_etchant": {"ωB97M-V": 1.8, "PBE0-D3(BJ)": 2.4, "r²SCAN-D4": 2.8, "LC-ωPBE-D3(BJ)": 1.6, "ωB97M-V in C-PCM": 1.3}}], "net_reaction": {"about": "That bond's reaction with the neutral reagent, between separate molecules in the continuum with no explicit water, each at 1 mol/L but for water, which is pure. The path's own products may differ from these, as by taking up water. Against eight measured equilibria, ωB97M-V's net reactions are 28 kJ/mol (109%) too favourable for the four in which HF replaces a borate's OH, and 6 (47%) off on average for the rest.", "smiles": "BrBr + [SiH3]O[SiH](O[SiH3])O[SiH3] >> Br + [SiH3]O[Si](Br)(O[SiH3])O[SiH3]", "free_energy_at_25_C_kJ_per_mol": {"ωB97M-V": -196.6, "PBE0-D3(BJ)": -194.6, "r²SCAN-D4": -198.6, "LC-ωPBE-D3(BJ)": -206.5, "CCSD(T)": -193.7, "ωB97M-V in C-PCM": -198.0}, "energy_without_thermal_terms_by_ωB97M-V_kJ_per_mol": -197.8}, "other_saddles_or_held_points": {"about": "These are the structures' own B3LYP-D4 energies, with no thermal terms, above the reactants' complex. None is on the paths above.", "list": [{"between": ["the products' complex", "an adduct"], "is_a_saddle": true, "energy_kJ_per_mol": 33.7, "changing_bonds_ang": ["Si–H 1.60", "H–Br 1.82", "Br–Br 2.52", "O–H 1.04", "O–H 1.48"]}]}, "starts_in_the_search": 8737, "series": ["Si–H, with SiH₃ or OSiH₃ on the centre, in which what changes is the number of OSiH₃ groups on the centre", "Si(OSiH₃)₃–H with each etchant"], "structures_ang": {"the separate cluster": ["Si 1.276 -0.475 -2.249", "O 0.045 0.480 -1.705", "Si -1.075 0.769 -0.561", "O -0.399 1.595 0.669", "Si 0.950 1.862 1.581", "O -1.669 -0.642 -0.009", "Si -1.509 -1.902 1.044", "H 1.302 -1.741 -1.478", "H 2.558 0.246 -2.074", "H 1.051 -0.760 -3.684", "H -2.163 1.560 -1.137", "H 2.108 1.162 0.973", "H 0.714 1.347 2.949", "H 1.207 3.319 1.628", "H -1.102 -3.111 0.291", "H -2.815 -2.134 1.702", "H -0.480 -1.574 2.061"], "the reactants' complex": ["Si -1.951 -2.982 1.837", "O -2.045 -1.347 1.621", "Si -1.448 -0.035 0.868", "O -0.246 0.615 1.737", "Si 0.941 0.471 2.872", "O -0.828 -0.486 -0.581", "Si -1.298 -0.974 -2.097", "H -2.524 0.943 0.693", "Br -0.331 2.992 -1.221", "Br -2.509 2.970 -2.156", "O 2.047 2.789 -0.198", "O 2.066 0.015 -0.635", "O 2.456 -0.009 -3.385", "H -3.213 -3.430 2.467", "H -1.772 -3.644 0.523", "H -0.802 -3.300 2.717", "H 1.919 1.559 2.647", "H 1.605 -0.847 2.749", "H 0.344 0.604 4.222", "H -2.776 -0.936 -2.187", "H -0.807 -2.353 -2.316", "H -0.697 -0.058 -3.091", "H 2.675 3.367 -0.663", "H 2.057 3.092 0.725", "H 2.121 0.975 -0.439", "H 1.121 -0.199 -0.532", "H 1.594 0.217 -3.764", "H 2.303 -0.008 -2.410"], "saddle 1": ["Si 1.833 -1.467 -0.563", "O 0.876 -0.531 0.388", "Si -0.418 0.439 0.583", "O -1.886 -0.239 0.335", "Si -3.074 -0.868 1.296", "O -0.428 0.605 2.250", "Si 0.523 0.117 3.497", "H -0.243 1.882 0.243", "Br 3.326 4.708 0.603", "Br 1.493 3.188 0.442", "O -1.485 -1.704 -2.870", "O 1.564 1.577 -3.132", "O -0.525 0.566 -1.667", "H 1.015 -2.430 -1.339", "H 2.621 -0.624 -1.493", "H 2.754 -2.207 0.329", "H -4.074 -1.485 0.395", "H -2.519 -1.899 2.205", "H -3.717 0.202 2.095", "H -0.059 0.662 4.747", "H 0.567 -1.364 3.587", "H 1.909 0.628 3.342", "H -1.011 -2.457 -2.482", "H -2.411 -1.843 -2.615", "H 2.404 1.317 -2.721", "H 1.584 2.547 -3.137", "H -0.853 -0.242 -2.131", "H 0.234 0.923 -2.189"], "the products' complex": ["Si -1.942 -0.055 3.170", "O -1.013 -0.166 1.806", "Si -0.721 0.045 0.244", "O 0.725 0.827 0.096", "Si 1.555 1.899 1.097", "O -1.874 0.888 -0.485", "Si -2.382 1.976 -1.624", "H -0.626 -1.461 -1.452", "Br -0.432 -1.048 -3.617", "Br 3.823 -2.322 -1.057", "O 2.048 0.047 -2.089", "O 1.115 -3.220 0.201", "O -0.569 -1.435 -0.455", "H -1.241 0.820 4.135", "H -2.105 -1.414 3.732", "H -3.261 0.520 2.819", "H 2.613 2.498 0.259", "H 0.602 2.922 1.581", "H 2.133 1.148 2.231", "H -3.276 1.286 -2.578", "H -1.209 2.546 -2.323", "H -3.124 3.048 -0.920", "H 2.640 -0.729 -1.789", "H 1.304 -0.327 -2.686", "H 1.188 -3.274 1.174", "H 2.022 -2.927 -0.168", "H 0.412 -2.496 -0.036", "H 1.594 0.404 -1.266"]}, "run_times": ["search by a learned potential (OrbMol-v2) plus a model of solvation (28 atoms): 752 s on 32 vCPUs (Intel Xeon).", "convergence of saddles, with the descents to their ends, by B3LYP-D4 in C-PCM water, in PySCF, 3 runs (28 atoms): 1,564 to 4,678 s each on 16 vCPUs (AMD EPYC, Intel Xeon).", "relaxation of the lowest candidates by B3LYP-D4 in C-PCM water, in PySCF, 2 runs (28 atoms): 972 to 1,177 s each on 16 vCPUs (AMD EPYC).", "vibrations by B3LYP-D4 in C-PCM water, in PySCF, 4 runs (28 atoms): 834 to 1,198 s each on 32 vCPUs (AMD EPYC, Intel Xeon).", "def2-TZVPD single points in PySCF, in four functionals in SMD water, and in ωB97M-V also in C-PCM and a vacuum, 5 runs (28 atoms): 743 to 1,090 s each on 8 vCPUs (AMD EPYC, Intel Xeon).", "search by a learned potential (OrbMol-v2) plus a model of solvation, 3 runs (11 to 17 atoms): 221 to 252 s each on 16 vCPUs (AMD EPYC).", "relaxation of the lowest candidates by B3LYP-D4 in C-PCM water, in PySCF, 2 runs (17 atoms): 175 to 275 s each on 8 vCPUs (AMD EPYC).", "vibrations by B3LYP-D4 in C-PCM water, in PySCF, 2 runs (17 atoms): 191 to 228 s each on 16 vCPUs (AMD EPYC).", "relaxation of the lowest candidates by B3LYP-D4 in C-PCM water, in PySCF, 3 runs (2 to 11 atoms): 15 to 268 s each on 4 vCPUs (AMD EPYC).", "vibrations by B3LYP-D4 in C-PCM water, in PySCF, 3 runs (2 to 11 atoms): 7 to 253 s each on 4 vCPUs (AMD EPYC).", "search by a learned potential (OrbMol-v2) plus a model of solvation, 2 runs (2 atoms): 14 to 18 s each on 4 vCPUs (AMD EPYC).", "def2-TZVPD single points in PySCF, in four functionals in SMD water, and in ωB97M-V also in C-PCM and a vacuum, 5 runs (2 to 17 atoms): 16 to 330 s each on 4 vCPUs (AMD EPYC)."]}